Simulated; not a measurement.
{"formula": "CuTa2S4", "space_group": "P3m1", "property": "plasma frequency and Fermi velocity", "method": {"name": "r²SCAN+rVV10", "program": "The DFT code and BoltzTraP2 26.3.1", "known_error": "In our tests on 28 metals, its plasma frequencies missed the measured ones by 13% in the median and were mostly too high, most of all in the magnets Fe and FeSn, at 1.7 and 2.6 times the measured."}, "notes": ["BoltzTraP2 interpolated the bands from 558 irreducible k-points. The sums over the Fermi surface are at 300 K, without spin–orbit coupling. The plasma frequency is Drude's, unscreened. All electrons are taken to have one mean free path λ, which isn't calculated. Correlations that make electrons heavier are left out."], "structure": {"cell": {"a": 3.348, "c": 12.685}, "sites": [["Cu", "1a", 0, 0, 0], ["Ta", "1a", 0, 0, 0.226], ["Ta", "1b", "1/3", "2/3", 0.7053], ["S", "1a", 0, 0, 0.5863], ["S", "1a", 0, 0, 0.8282], ["S", "1b", "1/3", "2/3", 0.0997], ["S", "1b", "1/3", "2/3", 0.3457]], "relaxed_in": "r²SCAN+rVV10", "starting_structure": "a calculated one, made by putting other elements into a structure from the Materials Project or the Crystallography Open Database and relaxing it with the learned potential PET-OMat"}, "values": {"plasma_frequency_eV": 2.55, "rms_fermi_velocity_1e5_m_per_s": 3.73, "resistivity_times_mean_free_path_1e-16_ohm_m2": 29.0, "lowest_plasma_frequency_eV": 0.45, "highest_plasma_frequency_eV": 3.11, "resistivity_times_mean_free_path_along_best_axis_1e-16_ohm_m2": 19.6, "resistivity_times_mean_free_path_along_worst_axis_1e-16_ohm_m2": 876}, "ground_state": {"method": "r²SCAN+rVV10", "program": "dft", "energy_above_hull_meV_per_atom": 30, "magnetic_order": "none"}, "notes_on_the_results": {"notes": ["The plasma frequency is 3.11 eV in the ab plane and 0.45 along c, with a root mean square of 2.55. On their own k-mesh, these sums have 0.32 states per eV and atom at the Fermi level.", "The resistivity times λ is 19.6 × 10⁻¹⁶ Ω m² in the ab plane and 876 along c, with a harmonic mean of 29.0."]}, "run_times": {"this_property": ["r²SCAN+rVV10 single point with band energies (7 atoms, 432 k-points, bands at 88 k-points): 17 s on 4 vCPUs (AMD EPYC).", "r²SCAN+rVV10 single point with band energies, 4 runs (7 atoms, 432 k-points): from 9 s (bands at 181 k-points) to 13 s (bands at 320 k-points) on 16 vCPUs (AMD EPYC), summing to 46 s.", "BoltzTraP2, band interpolation and Boltzmann transport, 3 runs (7 atoms, 2 bands): from 3 s (88 irreducible k-points) to 4 s (558 irreducible k-points) on 4 vCPUs (AMD EPYC), summing to 10 s.", "Together these used 14 vCPU-minutes."]}}